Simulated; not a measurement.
{"formula": "ZrTaNb2", "space_group": "P4/mmm", "property": "orbital make-up of the electronic states", "method": {"name": "r²SCAN, with Löwdin's projections of the states", "program": "our DFT code", "known_error": "In our tests on 61 crystals, our DFT code and VASP agreed within 0.05 eV on a centre and 1 point on a share nine times in ten, but another choice of orbitals often changes a share by 10 to 60% of itself, and typically moves a centre by 0.1 eV, or by 0.3 for an early metal's d and 0.7 for a metal's p."}, "notes": ["Our DFT code projects the states on free atoms' orbitals, made orthogonal by Löwdin's method, and our own script averages over energy, so counts and shares are approximate.", "A shell's centre is the mean energy of the middle 80% of its filled states, over all its element's atoms, and its marks are the means around their 10% and 90% points. Its count includes its share of the bonds, so a formally empty shell has one too.", "Energies are from the Fermi level, and states are counted down to −17 eV. A shell may have gaps between its marks, so its centre is a mean and needn't be a level. Weight in a distant band can pull a mark far out, and the centre too.", "Densities of states are of both spins, and are converged to about 5%, except beside narrow peaks and in dips. Those at the Fermi level are averaged over about 0.1 eV, so beside a steep edge they take in its tail.", "The rest of the states lies in shells that aren't named, such as most elements' outer s, or in no orbital, as between the atoms. Most metals' empty p shells aren't projected on, so their neighbours' counts and shares take in part of that weight.", "These states are calculated without spin–orbit coupling, which would split Ta 5d."], "values": {"filled_shells": {"Zr 4d": {"electrons_per_atom": 3.1, "centre_eV": -1.42, "lower_mark_eV": -3.1, "upper_mark_eV": -0.2}, "Ta 5d": {"electrons_per_atom": 4.0, "centre_eV": -1.75, "lower_mark_eV": -3.4, "upper_mark_eV": -0.4}, "Nb 4d": {"electrons_per_atom": 4.3, "centre_eV": -1.63, "lower_mark_eV": -3.3, "upper_mark_eV": -0.3}}, "states_at_the_fermi_level_per_eV_per_atom": 1.55, "mean_states_per_eV_per_atom_in_ranges_from_the_fermi_level": {"−1.5 to 0 eV": 1.48, "−0.3 to 0 eV": 1.55, "0 to 0.3 eV": 1.43, "0 to 1.5 eV": 0.8}, "shares_at_the_fermi_level_percent": {"Nb 4d": 48, "Zr 4d": 22, "Ta 5d": 16, "the rest": 14}, "states_at_the_fermi_level_per_eV_per_atom_of_its_element": {"Zr 4d": 1.36, "Ta 5d": 0.97, "Nb 4d": 1.49}}, "structure": {"cell": {"a": 3.339, "c": 6.902}, "sites": [["Zr", "1a", 0, 0, 0], ["Ta", "1b", 0, 0, 0.5], ["Nb", "2h", 0.5, 0.5, 0.2722]], "relaxed_in": "r²SCAN", "starting_structure": "a calculated one from the Alexandria database"}, "ground_state": {"method": "r²SCAN", "program": "our DFT code", "energy_above_hull_meV_per_atom": 79, "magnetic_order": "none"}, "notes_on_the_results": {"notes": ["Within 1.5 eV of the Fermi level the density of states, per eV and atom and averaged over about 0.1 eV, is highest (1.72) at −1.15 eV. It stays above half of that from −1.73 to +0.58 eV, which reaches beyond those 1.5 eV. Within 1.5 eV of the Fermi level it is lowest (0.38) at +1.30 eV."]}, "run_times": {"this_property": ["Our DFT code, r²SCAN single point with density of states (4 atoms, 605 k-points, 4,000-point k-mesh for the density of states): 41 s on 4 vCPUs (Intel Xeon)."]}}